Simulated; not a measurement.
{"formula": "YMg4Ag", "space_group": "Pmma", "property": "orbital make-up of the electronic states", "method": {"name": "r²SCAN, with Löwdin's projections of the states", "program": "our DFT code", "known_error": "In our tests on 61 crystals, our DFT code and VASP agreed within 0.05 eV on a centre and 1 point on a share nine times in ten, but another choice of orbitals often changes a share by 10 to 60% of itself, and typically moves a centre by 0.1 eV, or by 0.3 for an early metal's d and 0.7 for a metal's p."}, "notes": ["Our DFT code projects the states on free atoms' orbitals, made orthogonal by Löwdin's method, and our own script averages over energy, so counts and shares are approximate.", "A shell's centre is the mean energy of the middle 80% of its filled states, over all its element's atoms, and its marks are the means around their 10% and 90% points. Its count includes its share of the bonds, so a formally empty shell has one too.", "Energies are from the Fermi level, and states are counted down to −12 eV, or −17 for Y 4d. A shell may have gaps between its marks, so its centre is a mean and needn't be a level. Weight in a distant band can pull a mark far out, and the centre too.", "Densities of states are of both spins, and are converged to about 5%, except beside narrow peaks and in dips. Those at the Fermi level are averaged over about 0.1 eV, so beside a steep edge they take in its tail.", "The d shell of Y is wide enough to take in part of the neighbours' states, so its weight in the filled states and at the Fermi level can be too high."], "caution": "Some of these results are doubtful; see the notes after them.", "structure": {"cell": {"a": 8.664, "b": 4.179, "c": 7.694}, "sites": [["Y", "2e", 0.25, 0, 0.3921], ["Mg", "2a", 0, 0, 0], ["Mg", "2f", 0.25, 0.5, 0.0571], ["Mg", "4j", 0.0545, 0.5, 0.689], ["Ag", "2e", 0.25, 0, 0.7905]], "relaxed_in": "r²SCAN", "starting_structure": "a calculated one from the Alexandria database"}, "values": {"filled_shells": {"Y 4d": {"electrons_per_atom": 2.6, "centre_eV": -1.18, "lower_mark_eV": -3.4, "upper_mark_eV": -0.2}, "Ag 4d": {"electrons_per_atom": 9.9, "centre_eV": -5.63, "lower_mark_eV": -5.8, "upper_mark_eV": -5.4}}, "states_at_the_fermi_level_per_eV_per_atom": 0.49, "mean_states_per_eV_per_atom_in_ranges_from_the_fermi_level": {"−1.5 to 0 eV": 0.51, "−0.3 to 0 eV": 0.54, "0 to 0.3 eV": 0.42, "0 to 1.5 eV": 0.53}, "shares_at_the_fermi_level_percent": {"Y 4d": 47, "Ag 4d": 1, "the rest": 53}, "states_at_the_fermi_level_per_eV_per_atom_of_its_element": {"Y 4d": 1.36, "Ag 4d": 0.025}}, "ground_state": {"method": "r²SCAN", "program": "our DFT code", "energy_above_hull_meV_per_atom": 23, "magnetic_order": "none"}, "notes_on_the_results": {"notes": ["Within 1.5 eV of the Fermi level the density of states, per eV and atom and averaged over about 0.1 eV, is highest (0.73) at +0.90 eV. Within 1.5 eV of the Fermi level it is lowest (0.35) at the lower end of that range.", "The rest of the states lies in shells that aren't named, such as most elements' outer s, or in no orbital, as between the atoms. At the Fermi level it is so large that the named shells are a poor description. Most metals' empty p shells aren't projected on, so their neighbours' counts and shares take in part of that weight.", "The remaining notes are on the crystal's structure and ground state.", "The crystal lies 23 meV per atom above another structure of this formula, one built by analogy with a form of LaMg₄Cu, in space group P-62m."]}, "run_times": {"this_property": ["Our DFT code, r²SCAN single point with density of states (12 atoms, 180 k-points, 1,152-point k-mesh for the density of states): 20 s on 16 vCPUs (AMD EPYC)."]}}